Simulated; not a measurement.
{"material": "amorphous SiO₂/largely crystalline HfO₂ with an oxide layer of 50% Lu and 50% Pa", "family": "dipole layers between amorphous silica and largely crystalline hafnia", "design": {"dopant": "Lu", "codopant": "Pa", "share": 50}, "added_cations_1e14_per_cm2": {"Lu": 3.63, "Pa": 3.63}, "method": "Learned potentials made this structure. NEP89 quenched the two films, and PET-MAD relaxed them, and then, with every mass set to 25 u, melted the middle of the stack at 5000 K, held it at 3200 K for 4.5 ps, cooled it to 1400 K in 9 ps and then to 100 K, and relaxed it. r²SCAN at 500 eV (PAW, Γ point, dipole correction) then relaxed it for up to 12 steps, towards 0.12 eV/Å. Atoms tagged 0 stayed where the potentials put them, and those tagged 2 moved as one body. The undoped stacks' and crystalline oxides' values were calculated beforehand in the DFT code, with the same PAW files. A threshold shift is the vacuum step of a blank, which is the same stack with a layer of HfO₂, less this stack's.", "check_against_measurements": "This method missed its check: for six elements, differences between mean shifts were 0.32 V off, where 0.25 was allowed and predicting no change gives 0.44. That supports a large change's direction, and not its size. The other quantities are unchecked. No measured shift was compared for Lu. No measured shift was compared for Pa.", "limits": "There is no silicon channel, gate metal or fixed charge, and the layer was put at the interface by hand. The potentials have no explicit long-range electrostatics. PET-MAD's energies favour large dipoles more than r²SCAN's do, so it probably exaggerates differences between layers. The slab's free faces can set its gap. The melt's height is fixed by an assumed volume for each oxide, which the added thickness mostly repeats.", "note": "This is one small glass. Its step scatters from glass to glass by 0.6 to 1.2 V, depending on the layer, so only the mean of many is a prediction. A state's shares are as the DFT code divides it among the atoms, and another division would give other shares.", "zero_of_the_shifts": "The blank only adds HfO₂ to HfO₂, which should shift nothing, yet its vacuum step lies 0.26 ± 0.05 V from that of the stack with no layer, for an unknown cause. So the zero of these shifts is unsure by about that much, and those from the blank were mostly more negative than the measured ones.", "threshold_shift_of_all_cells_V": {"mean": 0.011, "standard_error": 0.061, "cells": 128, "mean_from_the_stack_with_no_layer": 0.276}, "r2SCAN": {"vacuum_step_hafnia_less_silica_eV": -1.815, "slab_gap_eV": 2.649, "highest_filled_state_shares": {"Si": 0.02, "O": 0.79, "Hf": 0.0, "Pa": 0.16, "Lu": 0.03}, "lowest_empty_state_shares": {"Si": 0.0, "O": 0.12, "Hf": 0.01, "Pa": 0.87, "Lu": 0.0}, "threshold_shift_V": -0.097, "largest_force_left_eV_per_angstrom": 0.09, "dopants": {"Lu": {"effective_coordination_number": 5.21, "oxygen_bond_angstrom": 2.203, "share_of_its_oxygens_on_Si": 0.53, "share_of_its_oxygens_on_Hf": 0.32}, "Pa": {"effective_coordination_number": 5.23, "oxygen_bond_angstrom": 2.163, "share_of_its_oxygens_on_Si": 0.33, "share_of_its_oxygens_on_Hf": 0.48}}, "Si_O_Si_bridges": 40, "oxygens_on_one_Si": 16, "O_O_bonds": 0}, "structure_from_the_learned_potentials": {"cell_angstrom": [10.5, 10.5, 29.0], "elements": "Si Si O O O O Si Si O Si Si Si O O Si O O O O O Si Si Si O Si Si O O Si Si O Si O O O O O Si Si O O O O O O O O O O O Si O Si O O O Si O O O Si O O O O O O O O Si Si O O O O O O O O Hf Hf O Hf Hf O O Hf O O Hf Hf O O O Hf O O O O O O O Hf O O Hf Hf Hf Hf O O Hf Hf O O O Hf Hf O O O O O O Hf O O Hf Hf O O O O Hf O O Hf O O O Hf O Hf O Pa Lu O O Pa O O Pa O Lu O O O O O O O O O Lu Pa Lu O O", "tags": "010100010111011111010101011000001110111100011011101101011010000110011010122222112222222112211212121211111112222112212221112122121212211111221111111111111111111111111111", "positions_angstrom": [[0.085, 1.847, 6.201], [1.365, 8.481, 9.346], [5.733, 1.923, 8.864], [1.744, 4.271, 11.162], [9.48, 2.924, 5.57], [9.494, 8.159, 6.141], [8.336, 3.964, 6.197], [5.08, 2.717, 17.727], [6.788, 7.422, 5.912], [3.288, 4.201, 10.829], [6.787, 1.803, 10.119], [3.192, 1.405, 13.546], [6.843, 3.628, 5.622], [2.588, 8.619, 12.744], [3.092, 9.674, 11.599], [4.211, 4.007, 12.147], [3.783, 5.511, 10.07], [6.718, 0.496, 11.023], [8.656, 5.58, 6.093], [4.98, 6.779, 12.064], [0.212, 9.227, 6.492], [0.166, 3.959, 11.297], [4.4, 2.756, 8.469], [10.07, 5.223, 12.087], [8.275, 7.118, 6.573], [7.478, 7.213, 9.674], [2.331, 9.557, 10.174], [4.267, 8.167, 5.13], [3.259, 9.254, 5.88], [3.869, 7.798, 8.248], [1.657, 8.867, 5.769], [5.261, 3.991, 5.884], [0.054, 2.682, 12.33], [6.325, 6.072, 9.784], [8.839, 2.608, 16.573], [4.216, 2.88, 5.258], [2.715, 0.668, 12.196], [0.586, 2.787, 13.853], [4.943, 6.543, 10.503], [3.557, 3.0, 9.795], [1.594, 2.156, 5.652], [10.28, 0.24, 6.005], [2.362, 7.375, 8.676], [4.594, 7.901, 9.658], [8.001, 8.727, 15.416], [8.092, 7.309, 8.194], [8.281, 1.79, 9.489], [2.278, 2.748, 13.914], [6.432, 2.92, 11.284], [3.715, 9.208, 7.451], [5.53, 3.158, 12.612], [7.143, 8.898, 12.657], [5.203, 6.975, 5.809], [10.497, 4.073, 14.618], [8.313, 3.641, 7.778], [4.727, 9.574, 11.641], [6.335, 9.486, 11.35], [0.012, 2.103, 7.803], [8.512, 6.828, 10.805], [4.516, 6.73, 7.249], [3.172, 1.799, 5.929], [5.078, 5.465, 5.184], [3.427, 1.845, 7.54], [0.479, 7.777, 10.466], [10.033, 3.621, 9.852], [3.462, 0.288, 5.373], [4.916, 3.97, 7.496], [0.291, 1.475, 14.768], [6.907, 8.679, 10.081], [9.313, 2.744, 8.671], [6.936, 9.226, 14.262], [0.502, 9.185, 8.111], [5.533, 1.408, 18.577], [4.378, 4.286, 22.057], [1.901, 2.53, 23.815], [4.71, 6.035, 23.869], [9.96, 2.528, 23.87], [1.902, 6.033, 23.816], [5.695, 9.9, 16.933], [4.371, 6.049, 18.43], [3.267, 9.532, 22.342], [7.15, 9.534, 23.814], [5.855, 7.781, 23.444], [0.604, 4.278, 23.444], [4.378, 0.783, 22.058], [1.85, 7.783, 21.856], [0.603, 7.779, 23.443], [7.701, 6.069, 14.981], [5.078, 5.883, 16.404], [0.606, 0.778, 23.445], [8.518, 9.531, 22.342], [2.948, 2.512, 20.128], [5.801, 6.092, 19.987], [9.63, 0.78, 22.057], [4.398, 9.524, 18.345], [7.1, 7.779, 21.856], [8.253, 9.493, 20.257], [1.901, 9.53, 23.815], [6.18, 2.911, 16.5], [7.152, 6.034, 23.816], [5.257, 4.01, 18.718], [3.201, 7.828, 18.324], [7.109, 4.543, 19.666], [8.316, 8.011, 18.088], [5.714, 9.537, 19.896], [1.718, 4.144, 19.601], [9.456, 6.225, 18.422], [3.267, 6.035, 22.342], [5.853, 0.781, 23.444], [4.709, 9.531, 23.869], [7.148, 2.53, 23.814], [1.714, 7.652, 19.689], [9.953, 9.453, 18.041], [9.961, 6.029, 23.867], [1.85, 4.282, 21.859], [3.047, 9.618, 20.229], [8.517, 2.528, 22.343], [8.518, 6.03, 22.342], [4.707, 2.535, 23.87], [0.458, 7.612, 17.895], [0.479, 9.889, 16.358], [2.557, 5.218, 17.724], [9.628, 4.277, 22.058], [7.877, 2.474, 20.073], [3.268, 2.534, 22.342], [7.1, 0.781, 21.858], [0.384, 2.585, 20.135], [5.852, 4.283, 23.445], [9.56, 2.386, 18.615], [7.098, 4.283, 21.859], [6.824, 0.311, 14.4], [1.85, 0.784, 21.857], [9.629, 7.78, 22.055], [6.946, 7.841, 19.764], [9.013, 4.268, 18.853], [3.062, 5.909, 20.171], [7.038, 0.583, 19.785], [8.344, 0.551, 18.173], [4.379, 7.783, 22.055], [9.96, 9.529, 23.869], [1.798, 0.766, 19.819], [8.288, 6.227, 20.214], [6.77, 7.344, 16.405], [2.578, 7.935, 15.496], [9.881, 7.344, 12.284], [4.583, 4.161, 15.247], [0.409, 7.134, 14.364], [3.053, 5.484, 14.546], [1.533, 6.19, 15.924], [6.262, 3.899, 13.845], [5.652, 7.703, 18.134], [8.394, 4.352, 15.603], [10.175, 9.225, 12.831], [7.049, 0.872, 16.346], [2.874, 0.416, 14.818], [5.699, 8.202, 14.737], [0.353, 0.813, 18.326], [9.992, 5.5, 16.637], [4.722, 1.931, 13.43], [0.535, 5.881, 19.737], [0.968, 3.116, 17.711], [3.726, 2.759, 16.81], [0.545, 9.356, 19.748], [3.991, 7.346, 13.812], [1.663, 1.425, 16.494], [1.156, 9.26, 14.388], [2.873, 0.424, 17.992], [7.465, 5.632, 17.605]]}, "structure_after_r2SCAN": {"cell_angstrom": [10.5, 10.5, 29.0], "elements": "Si Si O O O O Si Si O Si Si Si O O Si O O O O O Si Si Si O Si Si O O Si Si O Si O O O O O Si Si O O O O O O O O O O O Si O Si O O O Si O O O Si O O O O O O O O Si Si O O O O O O O O Hf Hf O Hf Hf O O Hf O O Hf Hf O O O Hf O O O O O O O Hf O O Hf Hf Hf Hf O O Hf Hf O O O Hf Hf O O O O O O Hf O O Hf Hf O O O O Hf O O Hf O O O Hf O Hf O Pa Lu O O Pa O O Pa O Lu O O O O O O O O O Lu Pa Lu O O", "tags": "010100010111011111010101011000001110111100011011101101011010000110011010122222112222222112211212121211111112222112212221112122121212211111221111111111111111111111111111", "positions_angstrom": [[0.085, 1.847, 6.201], [1.363, 8.484, 9.33], [5.733, 1.923, 8.864], [1.778, 4.225, 11.173], [9.48, 2.924, 5.57], [9.494, 8.159, 6.141], [8.336, 3.964, 6.197], [5.049, 2.683, 17.624], [6.788, 7.422, 5.912], [3.313, 4.218, 10.83], [6.795, 1.797, 10.102], [3.178, 1.459, 13.493], [6.843, 3.628, 5.622], [2.6, 8.676, 12.666], [3.131, 9.714, 11.528], [4.258, 4.077, 12.148], [3.737, 5.556, 10.088], [6.756, 0.468, 10.968], [8.656, 5.58, 6.093], [5.045, 6.797, 12.038], [0.212, 9.227, 6.492], [0.19, 3.959, 11.214], [4.4, 2.756, 8.469], [10.144, 5.216, 12.051], [8.275, 7.118, 6.573], [7.46, 7.158, 9.647], [2.338, 9.577, 10.13], [4.267, 8.167, 5.13], [3.259, 9.254, 5.88], [3.869, 7.798, 8.248], [1.657, 8.867, 5.769], [5.261, 3.991, 5.884], [0.028, 2.589, 12.107], [6.287, 6.039, 9.731], [8.835, 2.564, 16.435], [4.216, 2.88, 5.258], [2.784, 0.725, 12.118], [0.455, 2.583, 13.655], [4.94, 6.55, 10.481], [3.607, 3.012, 9.822], [1.594, 2.156, 5.652], [10.28, 0.24, 6.005], [2.362, 7.375, 8.676], [4.591, 7.916, 9.656], [7.943, 8.939, 15.364], [8.092, 7.309, 8.194], [8.304, 1.808, 9.516], [2.149, 2.731, 13.842], [6.445, 2.897, 11.29], [3.715, 9.208, 7.451], [5.568, 3.209, 12.603], [7.191, 8.85, 12.573], [5.203, 6.975, 5.809], [10.198, 3.771, 14.429], [8.313, 3.641, 7.778], [4.758, 9.586, 11.605], [6.36, 9.466, 11.285], [0.012, 2.103, 7.803], [8.475, 6.74, 10.785], [4.516, 6.73, 7.249], [3.172, 1.799, 5.929], [5.078, 5.465, 5.184], [3.427, 1.845, 7.54], [0.463, 7.769, 10.442], [10.05, 3.711, 9.764], [3.462, 0.288, 5.373], [4.916, 3.97, 7.496], [0.288, 1.19, 14.461], [6.916, 8.638, 10.032], [9.313, 2.744, 8.671], [6.906, 9.284, 14.126], [0.502, 9.185, 8.111], [5.396, 1.476, 18.65], [4.399, 4.299, 21.861], [1.922, 2.544, 23.619], [4.731, 6.049, 23.673], [9.981, 2.541, 23.674], [1.922, 6.046, 23.62], [5.578, 10.2, 16.805], [4.418, 6.095, 18.214], [3.288, 9.546, 22.146], [7.171, 9.547, 23.618], [5.876, 7.795, 23.248], [0.624, 4.291, 23.249], [4.398, 0.797, 21.862], [1.871, 7.796, 21.66], [0.624, 7.792, 23.247], [7.885, 6.148, 14.809], [5.145, 5.894, 16.211], [0.627, 0.792, 23.249], [8.539, 9.544, 22.146], [2.96, 2.532, 19.94], [5.834, 6.134, 19.749], [9.651, 0.793, 21.861], [4.385, 9.582, 18.186], [7.121, 7.792, 21.66], [8.27, 9.502, 20.059], [1.922, 9.544, 23.619], [6.158, 2.836, 16.412], [7.173, 6.047, 23.62], [5.276, 4.05, 18.52], [3.222, 7.843, 18.128], [7.116, 4.547, 19.483], [8.356, 7.979, 17.889], [5.721, 9.523, 19.723], [1.764, 4.158, 19.398], [9.498, 6.203, 18.236], [3.287, 6.048, 22.146], [5.874, 0.795, 23.248], [4.73, 9.545, 23.673], [7.169, 2.544, 23.618], [1.756, 7.66, 19.507], [9.945, 9.469, 17.883], [9.982, 6.042, 23.671], [1.871, 4.295, 21.663], [3.054, 9.636, 20.04], [8.538, 2.542, 22.147], [8.538, 6.043, 22.146], [4.728, 2.548, 23.674], [0.49, 7.612, 17.71], [0.508, 9.906, 16.247], [2.614, 5.234, 17.566], [9.649, 4.291, 21.862], [7.882, 2.48, 19.889], [3.288, 2.547, 22.146], [7.121, 0.794, 21.662], [0.392, 2.602, 19.949], [5.873, 4.296, 23.25], [9.522, 2.386, 18.458], [7.118, 4.296, 21.663], [6.71, 0.358, 14.145], [1.871, 0.797, 21.661], [9.649, 7.794, 21.859], [6.978, 7.874, 19.56], [9.013, 4.269, 18.671], [3.098, 5.942, 19.989], [6.999, 0.598, 19.606], [8.312, 0.539, 18.009], [4.4, 7.797, 21.859], [9.981, 9.542, 23.673], [1.777, 0.795, 19.638], [8.305, 6.233, 20.007], [6.853, 7.316, 16.213], [2.601, 8.057, 15.369], [9.844, 7.323, 12.216], [4.495, 4.152, 15.14], [0.388, 7.242, 14.306], [3.005, 5.552, 14.498], [1.543, 6.382, 15.867], [6.316, 3.947, 13.833], [5.702, 7.789, 17.878], [8.358, 4.343, 15.495], [10.129, 9.212, 12.704], [7.121, 0.876, 16.094], [2.895, 0.457, 14.752], [5.726, 8.222, 14.643], [0.323, 0.839, 18.153], [10.092, 5.455, 16.462], [4.678, 2.075, 13.488], [0.568, 5.881, 19.545], [0.999, 3.117, 17.538], [3.685, 2.734, 16.707], [0.568, 9.361, 19.55], [3.983, 7.382, 13.736], [1.631, 1.443, 16.358], [1.106, 9.385, 14.212], [2.816, 0.444, 17.831], [7.52, 5.596, 17.364]]}, "run_times": ["melt and quench of 2 cells with the learned potential PET-MAD, 64 runs (168 atoms): 2,762 to 5,632 s each on 4 vCPUs (AMD EPYC, Intel Xeon).", "r²SCAN relaxation, 128 runs (168 atoms): 359 to 2,607 s each on 16 vCPUs (AMD EPYC, Intel Xeon).", "HSE06 single point, 4 runs (168 atoms): 468 to 1,078 s each on 16 vCPUs (AMD EPYC, Intel Xeon)."]}